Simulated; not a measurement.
{"formula": "TlAg2MoBr8", "space_group": "P-1", "property": "effective masses", "method": {"name": "r²SCAN+U+rVV10 without spin–orbit coupling or phonons, as the bare bands' conductivity masses, averaged over each edge's carriers at 300 K", "program": "The DFT code and BoltzTraP2 26.3.1", "known_error": "We have no test on magnets, whose masses depend strongly on the functional and the U."}, "notes": ["The layers lie in the ac plane.", "A carrier's mass is the harmonic mean over directions.", "The distance to the next band is the least at one k-point, among the states within 0.1 eV of the edge.", "Spin–orbit coupling on its heavy atoms can change the masses markedly.", "The moments are held in their order, which a real crystal may have lost at 300 K. Another order, even of nearly the same energy, can halve or double a heavy mass.", "These masses can depend strongly on the U, and with the same U two codes differed by a quarter in one of our tests. Real carriers in such a crystal may hop as small polarons, which are left out.", "The remaining notes are on the crystal's structure and ground state.", "r²SCAN+U+rVV10 can choose the wrong magnetic order, or give one to a crystal that really has none."], "caution": "Some of these results are doubtful; see the notes after them.", "structure": {"cell": {"a": 6.981, "b": 6.574, "c": 7.999, "alpha": 72.05, "beta": 89.94, "gamma": 79}, "sites": [["Tl", "1a", 0, 0, 0], ["Ag", "2i", 0.498, 0.0065, 0.254], ["Mo", "1b", 0, 0, 0.5], ["Br", "2i", 0.1042, 0.2564, 0.2037], ["Br", "2i", 0.1094, 0.2493, 0.6696], ["Br", "2i", 0.3487, 0.7504, 0.5607], ["Br", "2i", 0.3605, 0.7516, 0.0645]], "relaxed_in": "r²SCAN+U+rVV10 (U = 2.7 eV on Mo)", "starting_structure": "a calculated one from the Alexandria database"}, "values": {"electron_mass_mₑ": 1.9, "electron_masses_by_direction_mₑ": {"at 16° from [1−1−1]": 1.2, "at 14° from [1−11]": 1.7, "at 7° from [110]": 6.9}, "electron_mass_within_layers_mₑ": 1.8, "electron_density_of_states_mass_mₑ": 2.0, "effective_density_of_conduction_states_at_300_K_per_cm3": 7e+19, "distance_to_the_next_conduction_band_of_its_spin_eV": 0.27, "hole_mass_mₑ": 2.9, "hole_masses_by_direction_mₑ": {"at 2° from c": 1.6, "at 23° from [110]": 4.4, "at 19° from [1−10]": 5.2}, "hole_mass_within_layers_mₑ": 2.5, "hole_density_of_states_mass_mₑ": 3.4, "effective_density_of_valence_states_at_300_K_per_cm3": 1.6e+20, "distance_to_the_next_valence_band_of_its_spin_eV": 0.03}, "ground_state": {"method": "r²SCAN+U+rVV10", "program": "dft", "energy_above_hull_meV_per_atom": 9, "magnetic_order": "antiferromagnetic"}, "notes_on_the_results": {"notes": ["The gap of these bands, 0.66 eV, is well under HSE06's, 1.32, so their edges may be other states than the real ones, or have other shapes.", "The magnetic cell is twice as large as the crystal's primitive cell. That folds the bands, so the next band can be the same one, brought from another wavevector.", "The remaining notes are on the crystal's structure and ground state.", "The crystal's relaxation moved far from the starting structure.", "The gap in r²SCAN+U+rVV10 may be too narrow, but a U on Mo or W can also open a gap in a crystal that is really a metal."]}, "run_times": {"this_property": ["r²SCAN+U+rVV10 single point with band energies, 7 runs (24 atoms, 72 k-points, spin-polarised): from 76 s (bands at 43 k-points) to 3.5 min (bands at 160 k-points) on 16 vCPUs, summing to 20 min.", "BoltzTraP2, band interpolation and Boltzmann transport (24 atoms, 18 bands, 558 irreducible k-points): 6 s on 4 vCPUs (AMD EPYC).", "Together these used 5.2 vCPU-hours."]}}